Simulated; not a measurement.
{"property": "core-level binding energies and their shifts (XPS)", "surface": "bare α-Al₂O₃(0001)", "species": "What this step leaves on the surface.", "step": "Further dissociation, on bare α-Al₂O₃(0001): first HfCl₄ dissociates at its bond to Cl; and in this step the fragment gives Cl to the face", "equation": "HfCl₃* → HfCl₂* + Cl*", "notation": "A star marks what is bound to the surface.", "molecules": ["HfCl₄, hafnium tetrachloride"], "structure_from": "r²SCAN+rVV10 in our DFT code relaxed it, after a search with a learned potential. In that functional the step's energy is -0.10 eV, where a negative one is downhill. That doesn't show that the step occurs, and the product may have lower forms.", "series": ["Core levels after a step on several surfaces: first HfCl₄ dissociates at its bond to Cl; and in this step the fragment gives Cl to the face, changing the surface", "Core levels after a step on bare α-Al₂O₃(0001): first MCl₄ dissociates at its bond to Cl; and in this step the fragment gives Cl to the face, changing the central atom M", "Core levels after a step on bare α-Al₂O₃(0001): first HfL₄ dissociates at its bond to L; and in this step the fragment gives L to the face, changing the ligand L", "Core levels after a step on bare α-Al₂O₃(0001): HfCl₄ loses one Cl after another, the first as it arrives from the gas, changing the number of ligands already lost"], "slab": "The slab was cut from the bulk crystal, with 4 Al–O₃–Al layers, of which the lowest is held. Its back is bare and relaxed. Here its cell has 56 Al, 84 O, Hf and 4 Cl in all, on 1.37 nm², which makes 0.73 of the added species per nm².", "definition": "A binding energy is the energy that takes one electron out of that atom's core shell, with the other electrons relaxed and the nuclei held, as in the main line of an X-ray photoelectron spectrum (XPS). It counts from the clean face's vacuum level, with the substrate's own lines held where they are on the clean face, as spectra are aligned in practice. A measured spectrum counts from the sample's Fermi level, and so lies several eV lower, so it's the distances between the lines here, the substrate's included, that compare with one. A shift is this line less the other, so that a positive one is a higher binding energy. Its initial-state part is the change in the depth of the shell's Kohn–Sham level without a hole, and its final-state part is the rest, which is negative where the hole is better screened. Satellites, multiplets and vibrations are left out.", "method": "Plane-wave PAW DFT in VASP 6.6.1, in r²SCAN, HSE06 and PBEsol, all on that one structure, with a cutoff of 450 eV, real-space projectors, Gaussian smearing of 0.05 eV, the Γ point, and the Coulomb kernel cut off across the vacuum. The PAW files are Al_GW, O, Hf_sv_GW and Cl_GW. Each energy is the difference of two self-consistent total energies, with and without the hole (ΔSCF). The hole is spherical and has no spin, and the rest of the core is frozen. The runs have no spin. The electron leaves the slab. Our own classical correction turns the thin slab, with a hole in every cell, into a thick solid with one hole. It treats the hole as a charge in a layered dielectric (after Komsa and Pasquarello, Phys. Rev. Lett. 110, 095505, 2013), whose permittivity is the slab's own answer to a field in r²SCAN. With a hole the bands' fillings are held, with few or no empty bands, so VASP's warnings of too few bands and of their order are expected. The energy is minimised until a step gains under 3 meV, or for at most 16 steps (twice, if those still gain over 30), in PBEsol from the ground state's orbitals, and then in each other functional from the last one's. That aims at the state which grows out of the ground state, though where the hole pulls an empty level down, electrons can drift into it. Charges are Bader's, from critic2, and count the hole's own. They're only a rough guide to a shift, since a hole makes its atom's basin swell, and the border between two atoms of one element moves easily. So a species' gain of Bader electrons overstates what the hole draws from the slab, most of all where its atom is bonded to the surface. A bond here is a distance within about 0.4 Å of the sum of two covalent radii.", "scale": "The calculation gives only differences, so each functional is made to match one measured line of each element, which no shift depends on: Hf 4f7/2 at 14.2 eV from the Fermi level in hafnium (as given by the X-Ray Data Booklet), with HSE06 made to match r²SCAN on HfCl4 gas instead; Cl 2p3/2 at 207.39 eV in HCl gas (as given by Beach, 1985); O 1s at 539.9 eV in H2O gas (as given by Ozaki et al., 2016); Al 2p3/2 at 72.7 eV from the Fermi level in aluminium (as given by Preobrajenski et al., 2021), with HSE06 made to match r²SCAN on AlCl3 gas instead. ", "known_errors": "Our lab check was on OH, water and small molecules on oxides, half of them on TiO₂. r²SCAN missed 14 measured shifts between two lines of one element in one sample by 0.30 eV on average, or 11% of their mean size (HSE06 by 0.31 eV and PBEsol by 0.29 eV), and by 1.1 at most, and had the right sign in 14 of the 14 of 0.2 eV or more. It missed 4 distances between lines of unlike elements by 0.34 eV on average, or 0.16% (HSE06 by 0.26 eV and PBEsol by 0.53 eV), and by 0.5 at most. That met our own marks. It had no case like this one, with such a species on this sort of substrate, so these values' errors may be larger. A transition metal's own line in a compound is less sure: r²SCAN missed 6 measured shifts of Ti, Cr, Fe and Co between gases by 0.45 eV on average, or 18% (HSE06 by 0.30 eV). The scale of Hf and Al is set in a metallic crystal, and carries over to other materials less well. On such scales r²SCAN's binding energies of gases were off from measurements by -0.1 to +0.1 eV for Sn, -1.2 to -0.3 eV for Ti, -1.1 to -0.3 eV for Cr, +0.3 to +0.4 eV for Fe and +0.2 to +0.9 eV for Co (at most 0.3%), and no other element was tested. A distance between such a line and another element's has that error too, and shifts between like compounds should be surer. On the molecules by which we chose the PAW files, r²SCAN's shifts differed on average from those of all-electron PySCF, whose whole core relaxes, by 0.04 eV for Hf (2%; 3 molecules; 0.25 eV in the final-state part alone), 0.09 eV for Cl (3%; 7 molecules; 0.03 eV in the final-state part alone), 0.03 eV for O (2%; 8 molecules; 0.05 eV in the final-state part alone) and 0.15 eV for Al (6%; 6 molecules; 0.09 eV in the final-state part alone). In tests on a few insulators and semiconductors, a line moved by 0.03 eV on average and 0.16 at most with the holes twice as far apart, at the same coverage (21 holes, in PBEsol); by 0.03 eV on average and 0.10 at most with a thicker slab (9 holes, in PBEsol); by 0.01 eV on average and 0.08 at most with a finer k-mesh (15 holes, in PBEsol); by 0.03 eV on average and 0.13 at most with a cutoff of 600 eV and exact projectors (9 holes, in r²SCAN). Between our thin slabs of one compound, the distance of the substrate's own lines from each other varies by up to about 0.4 eV (0.7 in SrTiO₃). No shift of a surface species from a free molecule was checked against measurements, and such a one also has the error of the face's vacuum level. The lines are for this coverage, and include the field of the species in the other cells. In three PBEsol tests outside metals, a quarter of the coverage moved a line by 0.14 to 0.37 eV, or 14 to 27% of the species' change to the vacuum level. A line also depends on its structure: bonds 0.02 Å shorter moved one molecule's Hf 4f by 0.22 eV.", "doubts_on_the_structure": ["Each line's atom is described by its bonds in the structure that was used."], "not_calculated": "The lines of 2 further sorts of atom in or beside the species.", "substrate": {"about": "Its own lines are of a hole on one atom near the clean slab's middle, which is only 3 Å under its outermost atoms, moved by their initial-state shifts to the mean of that element's atoms there.", "binding_energy_eV": {"Al 2p3/2": {"r²SCAN": 78.69, "HSE06": 78.57, "PBEsol": 78.47}, "O 1s": {"r²SCAN": 535.34, "HSE06": 535.24, "PBEsol": 535.46}}, "electronic_permittivity_in_the_slab's_middle_in_r²SCAN": 3.2, "change_of_the_vacuum_level_from_the_clean_face's_in_r²SCAN_eV": 1.29}, "lines": [{"line": "Hf 4f7/2", "atom": "Hf1", "which_is": "Hf in Cl2Hf, bonded to 2 Cl, and to 4 O of the surface", "atoms_like_it_with_itself": 1, "bond_lengths_ang": {"Cl": [2.52, 2.56], "surface O": [1.91, 2.07, 2.14, 2.22]}, "height_over_the_clean_face's_outermost_heavy_atom_ang": 1.4, "binding_energy_eV": {"r²SCAN": 22.56, "HSE06": 22.54, "PBEsol": 22.17}, "shifts": [{"from": "free HfCl4's Hf bonded to 4 Cl", "eV": {"r²SCAN": -1.71, "HSE06": -1.73, "PBEsol": -1.72}, "initial-state_part_in_r²SCAN_eV": -0.87, "final-state_part_in_r²SCAN_eV": -0.84}], "in_r²SCAN": {"bader_charge_without_and_with_the_hole_e": [2.52, 2.62], "species'_gain_of_bader_electrons_with_the_hole": 0.62, "correction_for_the_hole's_images_already_included_eV": 2.35}}, {"line": "Cl 2p3/2", "atom": "Cl2", "which_is": "Cl in Cl2Hf, bonded to Hf, and to Al of the surface", "atoms_like_it_with_itself": 2, "bond_lengths_ang": {"Hf": [2.52], "surface Al": [2.27]}, "height_over_the_clean_face's_outermost_heavy_atom_ang": 2.5, "binding_energy_eV": {"r²SCAN": 205.13, "HSE06": 205.13, "PBEsol": 205.14}, "shifts": [{"from": "free HfCl4's Cl bonded to Hf", "eV": {"r²SCAN": -1.0, "HSE06": -1.01, "PBEsol": -1.0}, "initial-state_part_in_r²SCAN_eV": -0.2, "final-state_part_in_r²SCAN_eV": -0.8}], "in_r²SCAN": {"bader_charge_without_and_with_the_hole_e": [-0.71, 0.04], "species'_gain_of_bader_electrons_with_the_hole": 0.24, "range_of_the_like_atoms'_initial-state_shifts_from_this_one_eV": [0.0, 0.06], "correction_for_the_hole's_images_already_included_eV": 2.44}}, {"line": "Cl 2p3/2", "atom": "Cl3", "which_is": "Cl, bonded to Al of the surface", "atoms_like_it_with_itself": 1, "bond_lengths_ang": {"surface Al": [2.12]}, "height_over_the_clean_face's_outermost_heavy_atom_ang": 2.6, "binding_energy_eV": {"r²SCAN": 202.8, "HSE06": 202.77, "PBEsol": 202.87}, "shifts": [{"from": "free HfCl4's Cl bonded to Hf", "eV": {"r²SCAN": -3.33, "HSE06": -3.38, "PBEsol": -3.27}, "initial-state_part_in_r²SCAN_eV": -2.93, "final-state_part_in_r²SCAN_eV": -0.4}], "in_r²SCAN": {"bader_charge_without_and_with_the_hole_e": [-0.83, 0.04], "species'_gain_of_bader_electrons_with_the_hole": 0.14, "correction_for_the_hole's_images_already_included_eV": 2.49}}, {"line": "Cl 2p3/2", "atom": "Cl4", "which_is": "Cl, bonded to Al of the surface", "atoms_like_it_with_itself": 1, "bond_lengths_ang": {"surface Al": [2.13]}, "height_over_the_clean_face's_outermost_heavy_atom_ang": 2.6, "binding_energy_eV": {"r²SCAN": 203.12, "HSE06": 203.07, "PBEsol": 203.18}, "shifts": [{"from": "free HfCl4's Cl bonded to Hf", "eV": {"r²SCAN": -3.01, "HSE06": -3.08, "PBEsol": -2.96}, "initial-state_part_in_r²SCAN_eV": -2.55, "final-state_part_in_r²SCAN_eV": -0.46}], "in_r²SCAN": {"bader_charge_without_and_with_the_hole_e": [-0.82, 0.03], "species'_gain_of_bader_electrons_with_the_hole": 0.13, "correction_for_the_hole's_images_already_included_eV": 2.49}}, {"line": "O 1s", "atom": "O5", "which_is": "surface O bonded to 3 Al, and to Hf of the species", "atoms_like_it_with_itself": 2, "bond_lengths_ang": {"Al": [1.85, 1.87, 1.96], "species Hf": [2.07]}, "height_over_the_clean_face's_outermost_heavy_atom_ang": -0.2, "binding_energy_eV": {"r²SCAN": 536.31, "HSE06": 536.25, "PBEsol": 536.42}, "shifts": [{"from": "the substrate's own line", "eV": {"r²SCAN": 0.97, "HSE06": 1.02, "PBEsol": 0.96}, "initial-state_part_in_r²SCAN_eV": 0.95, "final-state_part_in_r²SCAN_eV": 0.02}], "in_r²SCAN": {"bader_charge_without_and_with_the_hole_e": [-1.56, -0.93], "range_of_the_like_atoms'_initial-state_shifts_from_this_one_eV": [0.0, 0.06], "correction_for_the_hole's_images_already_included_eV": 2.25}}, {"line": "O 1s", "atom": "O6", "which_is": "surface O bonded to 3 Al, and to Hf of the species", "atoms_like_it_with_itself": 1, "bond_lengths_ang": {"Al": [1.85, 1.86, 2.11], "species Hf": [2.14]}, "height_over_the_clean_face's_outermost_heavy_atom_ang": 0.0, "binding_energy_eV": {"r²SCAN": 536.74, "HSE06": 536.69, "PBEsol": 536.81}, "shifts": [{"from": "the substrate's own line", "eV": {"r²SCAN": 1.4, "HSE06": 1.46, "PBEsol": 1.34}, "initial-state_part_in_r²SCAN_eV": 1.48, "final-state_part_in_r²SCAN_eV": -0.08}], "in_r²SCAN": {"bader_charge_without_and_with_the_hole_e": [-1.59, -0.93], "correction_for_the_hole's_images_already_included_eV": 2.25}}, {"line": "Al 2p3/2", "atom": "Al7", "which_is": "surface Al bonded to 3 O, and to Cl of the species", "atoms_like_it_with_itself": 2, "bond_lengths_ang": {"O": [1.76, 1.77, 1.77], "species Cl": [2.12]}, "height_over_the_clean_face's_outermost_heavy_atom_ang": 0.5, "binding_energy_eV": {"r²SCAN": 77.99, "HSE06": 77.91, "PBEsol": 77.87}, "shifts": [{"from": "the substrate's own line", "eV": {"r²SCAN": -0.7, "HSE06": -0.66, "PBEsol": -0.6}, "initial-state_part_in_r²SCAN_eV": -1.0, "final-state_part_in_r²SCAN_eV": 0.3}], "in_r²SCAN": {"bader_charge_without_and_with_the_hole_e": [2.47, 2.89], "range_of_the_like_atoms'_initial-state_shifts_from_this_one_eV": [0.0, 0.51], "correction_for_the_hole's_images_already_included_eV": 2.3}}, {"line": "Al 2p3/2", "atom": "Al8", "which_is": "surface Al bonded to 3 O, and to Cl of the species", "atoms_like_it_with_itself": 2, "bond_lengths_ang": {"O": [1.69, 1.71, 1.8], "species Cl": [2.27]}, "height_over_the_clean_face's_outermost_heavy_atom_ang": 0.4, "binding_energy_eV": {"r²SCAN": 79.12, "HSE06": 79.06, "PBEsol": 78.96}, "shifts": [{"from": "the substrate's own line", "eV": {"r²SCAN": 0.43, "HSE06": 0.49, "PBEsol": 0.49}, "initial-state_part_in_r²SCAN_eV": 0.17, "final-state_part_in_r²SCAN_eV": 0.26}], "in_r²SCAN": {"bader_charge_without_and_with_the_hole_e": [2.46, 2.88], "range_of_the_like_atoms'_initial-state_shifts_from_this_one_eV": [0.0, 0.24], "correction_for_the_hole's_images_already_included_eV": 2.27}}, {"line": "O 1s", "atom": "O9", "which_is": "surface O bonded to Al, and to Hf of the species", "atoms_like_it_with_itself": 1, "bond_lengths_ang": {"Al": [1.75], "species Hf": [1.91]}, "height_over_the_clean_face's_outermost_heavy_atom_ang": 2.1, "binding_energy_eV": {"r²SCAN": 535.63, "HSE06": 535.57, "PBEsol": 535.74}, "shifts": [{"from": "the substrate's own line", "eV": {"r²SCAN": 0.29, "HSE06": 0.34, "PBEsol": 0.28}, "initial-state_part_in_r²SCAN_eV": 0.55, "final-state_part_in_r²SCAN_eV": -0.26}], "in_r²SCAN": {"bader_charge_without_and_with_the_hole_e": [-1.34, -0.77], "correction_for_the_hole's_images_already_included_eV": 2.39}}, {"line": "Al 2p3/2", "atom": "Al10", "which_is": "surface Al bonded to 5 O", "atoms_like_it_with_itself": 2, "bond_lengths_ang": {"O": [1.78, 1.84, 1.86, 1.88, 1.9]}, "height_over_the_clean_face's_outermost_heavy_atom_ang": -1.5, "binding_energy_eV": {"r²SCAN": 78.89, "HSE06": 78.8, "PBEsol": 78.7}, "shifts": [{"from": "the substrate's own line", "eV": {"r²SCAN": 0.19, "HSE06": 0.23, "PBEsol": 0.22}, "initial-state_part_in_r²SCAN_eV": 0.04, "final-state_part_in_r²SCAN_eV": 0.15}], "in_r²SCAN": {"bader_charge_without_and_with_the_hole_e": [2.49, 2.94], "range_of_the_like_atoms'_initial-state_shifts_from_this_one_eV": [0.0, 0.25], "correction_for_the_hole's_images_already_included_eV": 2.14}}], "agreement_of_the_functionals": {"shifts_whose_sign_they_agree_on": 10, "shifts_whose_sign_they_disagree_on": 0, "their_mean_span": "0.07 eV, or 5% of the shifts' mean size"}, "clean_face's_top_atoms'_binding_energies_in_r²SCAN_eV": ["Al bonded to 3 O, 0.0 Å deep: 79.04", "O bonded to 3 Al, 0.1 Å deep: 535.48", "Al bonded to 6 O, 1.0 Å deep: 78.19", "Al bonded to 6 O, 1.3 Å deep: 78.65"], "structure": {"about": "In Å, with z along the outward normal. The atoms with lines are numbered, and the rest of the species and the slab's nearest atoms follow.", "cell_ang": [[12.576, 0.0, 0.0], [-6.288, 10.891, 0.0], [0.0, 0.0, 20.0]], "atoms": ["Hf1 0.00 0.00 0.00", "Cl2 -0.86 -2.11 1.09", "Cl3 1.65 5.04 1.15", "Cl4 3.23 -3.87 1.21", "O5 1.13 -0.57 -1.64", "O6 -0.40 1.48 -1.49", "Al7 1.54 5.17 -0.96", "Al8 -1.19 -2.67 -1.09", "O9 1.78 -0.13 0.69", "Al10 3.42 3.21 -2.93", "Cl -1.62 1.62 1.14", "O -2.47 -3.66 -1.57", "O 0.35 -3.16 -1.65", "Al 2.70 -0.74 -0.67", "O 1.26 6.78 -1.61", "O 3.01 4.52 -1.71", "O 0.29 4.10 -1.61", "O 4.55 4.28 -3.80", "O -1.33 -0.92 -1.52", "Al -2.07 2.13 -1.04", "O 3.70 1.54 -3.71", "Al 0.50 2.68 -2.59", "Al 1.48 -2.15 -2.58", "O 1.75 3.50 -3.74", "O 4.64 2.58 -1.61", "Al -0.23 -0.03 -2.96", "Al 3.29 -4.13 -0.90", "O 0.95 1.18 -3.67", "O 0.15 -1.59 -3.80", "O 2.95 -2.39 -1.46", "O 2.64 -1.13 -3.74", "Al 4.18 5.72 -2.44", "Al 5.07 1.04 -2.41", "O -0.79 3.07 -3.76", "O -1.81 0.46 -3.73"]}, "run_times": ["the ground state of a slab in VASP, in PBEsol and then r²SCAN and then HSE06, with its answer to a field (145 atoms): 2,638 s on 16 vCPUs (AMD EPYC).", "a core hole of a slab in VASP, in PBEsol and then r²SCAN and then HSE06, 10 runs (145 atoms): 794 to 1,724 s each on 16 vCPUs (AMD EPYC, Intel Xeon)."]}